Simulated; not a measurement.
{"formula": "CeTh3Bi4", "space_group": "Cmmm", "property": "plasma frequency and Fermi velocity", "method": {"name": "r²SCAN+rVV10", "program": "The DFT code and BoltzTraP2 26.3.1", "known_error": "In our tests on 28 metals, its plasma frequencies missed the measured ones by 13% in the median and were mostly too high, most of all in the magnets Fe and FeSn, at 1.7 and 2.6 times the measured."}, "notes": ["BoltzTraP2 interpolated the bands from 6105 irreducible k-points. The sums over the Fermi surface are at 300 K, without spin–orbit coupling. The plasma frequency is Drude's, unscreened. All electrons are taken to have one mean free path λ, which isn't calculated. Correlations that make electrons heavier are left out.", "These are the figures of the magnetic order that is given, and can change much with that order.", "Where Ce's 4f states lie at the Fermi level, their correlation can make the real velocity and plasma frequency far lower.", "The remaining notes are on the crystal's structure and ground state.", "r²SCAN leaves the 4f electron of trivalent Ce at the Fermi level, which can make an insulator a metal. A partly filled 4f shell has several states in r²SCAN, and a calculation can end in one that is up to 0.1 eV per atom above the lowest.", "r²SCAN+rVV10 can give a metal moments that are too large, or that the real one lacks, and can choose the wrong order."], "caution": "The crystal's structure or ground state is in some doubt; see the notes after the results.", "values": {"plasma_frequency_eV": 3.6, "rms_fermi_velocity_1e5_m_per_s": 4.93, "resistivity_times_mean_free_path_1e-16_ohm_m2": 19.7, "lowest_plasma_frequency_eV": 3.56, "highest_plasma_frequency_eV": 3.64, "resistivity_times_mean_free_path_along_best_axis_1e-16_ohm_m2": 19.4, "resistivity_times_mean_free_path_along_worst_axis_1e-16_ohm_m2": 20.0, "spin_polarisation_of_current_percent": -7}, "structure": {"cell": {"a": 9.172, "b": 12.953, "c": 4.581}, "sites": [["Ce", "2a", 0, 0, 0], ["Th", "2b", 0.5, 0, 0], ["Th", "4f", 0.25, 0.25, 0.5], ["Bi", "4h", 0.2511, 0, 0.5], ["Bi", "4i", 0, 0.2501, 0]], "relaxed_in": "r²SCAN+rVV10", "starting_structure": "a calculated one from the Open Quantum Materials Database"}, "ground_state": {"method": "r²SCAN+rVV10", "program": "dft", "energy_above_hull_meV_per_atom": 8, "magnetic_order": "ferromagnetic", "kind_of_order_is_decided_in_this_method": false}, "notes_on_the_results": {"notes": ["The plasma frequency is 3.64 eV along c, 3.60 along a and 3.56 along b, with a root mean square of 3.60.", "The resistivity times λ is 19.4 × 10⁻¹⁶ Ω m² along c, 19.6 along a and 20.0 along b, with a harmonic mean of 19.7.", "The mean plasma frequency is 2.45 eV for the majority spin and 2.63 eV for the minority spin, which add in squares. In these sums the two spins have 0.38 and 0.31 states per eV and atom, with root-mean-square velocities of 4.52 and 5.40 × 10⁵ m/s. With one relaxation time, the current's spin polarisation is 7%, in favour of the minority spin.", "The remaining notes are on the crystal's structure and ground state.", "The magnetic order is undecided, since the lowest states are too close to rank with confidence."]}, "run_times": {"this_property": ["r²SCAN+rVV10 single point with band energies, 28 runs (8 atoms, 336 k-points, spin-polarised): from 2.4 min (bands at 320 k-points) to 10 min (bands at 848 k-points) on 16 vCPUs, summing to 2.4 h.", "BoltzTraP2, band interpolation and Boltzmann transport, 5 runs (8 atoms, 11 bands): from 4 s (336 irreducible k-points) to 29 s (2,289 irreducible k-points) on 4 vCPUs, summing to 51 s.", "BoltzTraP2, band interpolation and Boltzmann transport (8 atoms, 11 bands, 6,105 irreducible k-points): 2.8 min on 32 vCPUs (Intel Xeon).", "Together these used 40 vCPU-hours."]}}